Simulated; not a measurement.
{"formula": "CsCdP3O9", "space_group": "Pnma", "property": "point defect", "of": {"defect": "Cs on Cd's site"}, "method": {"name": "DD-RSH-CAM supercell at one k-point, with the atoms held where r²SCAN left them after a search in PBEsol, and corrected for its size", "program": "VASP 6.6.1, with our DFT code for the band gap and the permittivities, and pydefect 0.10.1 for the correction"}, "notes": ["Charges from +1 to −1 were calculated, in a supercell of 112 atoms whose images lie 12.2 Å apart. There, at one mean-value k-point, away from Γ, VASP relaxed eight defect structures with PBEsol, and then, with r²SCAN, the best at each charge that the defect held. A relaxation stops, often at its first step in the second functional, once it is predicted to gain under 4 meV more in the first or 8 meV in the second, and that gain is counted. One that runs out of steps may have up to 50 meV left. The size correction (after Kumagai and Oba) uses a static permittivity of 5.2 to 6.8 by axis.", "Only the nearest neighbours are listed, so longer bonds may be left out.", "In our tests on nine oxides of Zn, Cd or main-group metals, DD-RSH-CAM's gap was always wider than the measured one, by 0.7 eV on average. So this gap may be too wide, and levels may lie nearer one edge or both than is given.", "The remaining notes are on the crystal's structure and ground state.", "The gap in r²SCAN is typically 20 to 30% too narrow, by our tests."], "caution": "Some of these results are doubtful; see the notes after them.", "structure": {"cell": {"a": 9.622, "b": 7.533, "c": 12.69}, "sites": [["Cs", "4c", 0.1141, 0.25, 0.0838], ["Cd", "4c", 0.4857, 0.25, 0.7212], ["P", "4c", 0.2042, 0.25, 0.5412], ["P", "8d", 0.2479, 0.0517, 0.3506], ["O", "4c", 0.0966, 0.25, 0.6237], ["O", "4c", 0.293, 0.25, 0.3159], ["O", "4c", 0.3553, 0.25, 0.5681], ["O", "8d", 0.121, 0.049, 0.8679], ["O", "8d", 0.1431, 0.5143, 0.2744], ["O", "8d", 0.1735, 0.0852, 0.4624]], "relaxed_in": "r²SCAN", "starting_structure": "a measured one from the Crystallography Open Database"}, "values": {"host_band_gap_eV": 9.56, "stable_charges": [0, -1], "further_charges_may_be_stable": true, "transition_levels": [{"charges": "0/-1", "above_valence_band_eV": 2.79, "below_conduction_band_eV": 6.77}]}, "ground_state": {"method": "r²SCAN", "program": "our DFT code", "energy_above_hull_meV_per_atom": 0, "magnetic_order": "none"}, "notes_on_the_results": {"notes": ["VASP then ran DD-RSH-CAM on three of the defect's structures and on the perfect cell, with the atoms held. Those are the states that were stable in r²SCAN or might become so, and the hybrid hasn't tested any other charge. The valence-band top is the perfect cell's highest level, moved by r²SCAN's step from its k-point to the true top, and the gap of 9.6 eV is DD-RSH-CAM's by our DFT code. DD-RSH-CAM's share of exact exchange falls from 100% at short range to 42% at long range, which is the inverse of the crystal's electronic permittivity, and is half way between at 0.4 Å.", "As the Fermi level rises through the gap, the defect's charge goes from 0 to −1. (0/−1) lies 2.79 eV above the valence-band top and 6.77 eV below the conduction-band bottom. No positive state was found to be stable in the gap (but no starting structure put a second hole into the first one's distortion).", "Counting from the valence-band top, the study from r²SCAN's energies, in HSE06's gap of 6.4 eV, has (0/−1) at 1.85 eV. That puts (0/−1) 4.57 eV below HSE06's conduction-band bottom. That study's energy at a charge of 0 isn't plain r²SCAN's, whose self-interaction tends to spread a carrier. The trapped hole's energy is taken from its orbital, as calculated in the same structure without that carrier.", "At a charge of −1, it has 7 O at 2.79 to 3.23 Å and 1 P at 3.39 Å, where Cd had 6 O at 2.24 to 2.31 Å, and lies 0.4 Å off the site, and one O atom has moved 1.3 Å off its site. At a charge of 0, with one unpaired electron and 72% of the atoms' spin on one O, it has 7 O at 2.78 to 3.09 Å and 1 P at 3.32 Å, where Cd had 6 O at 2.24 to 2.31 Å, and lies 0.6 Å off the site, and one O atom has moved 1.4 Å off its site.", "At a charge of 0, DD-RSH-CAM leaves a force of 3.1 eV/Å, net of any in the perfect cell, on an atom, so that state might gain up to some tenths of an eV by relaxing. With self-interaction taken out, the study in r²SCAN traps a hole 1.85 eV from the valence-band top, at a charge of 0. Methods can differ by half an eV or more on such a carrier, even on one structure."], "on_the_method": {"known_error": "This sort of defect wasn't checked systematically, but donors' levels deeper than 0.1 eV were 0.4 eV from measured ones on average, and anion vacancies' 0.2 eV."}}, "run_times": {"this_property": ["Our DFT code, r²SCAN DFPT permittivity and Born charges with their ground state (56 atoms, 12 k-points, further k-points of its own for the field's response): 94 s on 16 vCPUs (Intel Xeon).", "Our DFT code, RPA@r²SCAN dielectric matrix at one q-point with its ground state (56 atoms, 1 k-point, 3,837 empty bands, 100 eV screening cutoff): 6.8 min on 16 vCPUs (Intel Xeon).", "Our DFT code, DD-RSH-CAM single point (56 atoms, 8 k-points): 5.3 min on 32 vCPUs (Intel Xeon).", "Our DFT code, DD-RSH-CAM's screened stand-in single point with band energies (56 atoms, 8 k-points, bands at 1 k-point): 7.4 min on 32 vCPUs (Intel Xeon).", "Our DFT code, r²SCAN single point (56 atoms, 12 k-points): 29 s on 4 vCPUs (AMD EPYC).", "Our DFT code, HSE06 single point with band energies (56 atoms, 8 k-points, bands at 1 k-point): 3.2 min on 32 vCPUs (AMD EPYC).", "Our DFT code, r²SCAN single point with band energies (56 atoms, 24 k-points, bands at 4 k-points): 18 s on 16 vCPUs (AMD EPYC).", "Our DFT code, r²SCAN DFPT Γ-point phonons, permittivity and Born charges with their ground state (56 atoms, 12 k-points, further k-points of its own for the field's response): 4.2 min on 16 vCPUs (AMD EPYC).", "pydefect, finite-size charge corrections, 17 runs: 2 to 4 s each on 4 vCPUs, summing to 56 s.", "Its runs, timed or not, include those on the perfect crystal, and the semilocal search for the defect's structures."]}}